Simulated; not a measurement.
{"formula": "Tl4La3YS8", "space_group": "R-3m", "property": "relaxed structure and formation energy", "method": {"name": "r²SCAN+rVV10", "program": "our DFT code"}, "notes": ["A learned potential took the relaxation's first steps, and DFT finished it. No distortion of lower symmetry was looked for, except any that an order of spins or orbitals brings, so the crystal may be unstable against one.", "The values with spin–orbit coupling rest on a further run, with no atom moved. All the others leave it out. In our tests on six compounds, our DFT code and VASP differed by 0.01 eV per atom on average in the coupling's effect on the formation energy.", "The hull is built from a list of measured and predicted phases of these elements, in the same method. Most of those were relaxed by a learned potential and then loosely by DFT, which in a few left the potential's cell as it was.", "In our tests the cohesive energies of 22 transition metals missed by 0.4 eV per atom on average, and a compound carries its elements' errors in proportion.", "Without spin–orbit coupling, which lowers free atoms of Tl, Pb, Bi and Po, the cohesive energy is too high.", "A label such as Tl1 counts that element's sites, in the structure's order.", "Our list of phases has no other structure of this formula, so none was compared.", "The gap in r²SCAN+rVV10 is typically 20 to 30% too narrow, by our tests."], "caution": "Some of these results are doubtful; see the notes after them.", "structure": {"cell": {"a": 8.378, "c": 22.166}, "sites": [["Tl", "3a", 0, 0, 0], ["Tl", "9e", 0.5, 0, 0], ["La", "9d", 0.5, 0, 0.5], ["Y", "3b", 0, 0, 0.5], ["S", "6c", 0, 0, 0.2366], ["S", "18h", 0.1608, 0.8392, 0.5683]], "relaxed_in": "r²SCAN+rVV10", "before_relaxation": {"source": "a calculated one from the Alexandria database", "space_group": "R-3m", "cell": {"a": 8.447, "c": 22.376}, "sites": [["Tl", "3a", 0, 0, 0], ["Tl", "9e", 0.5, 0, 0], ["La", "9d", 0.5, 0, 0.5], ["Y", "3b", 0, 0, 0.5], ["S", "6c", 0, 0, 0.2353], ["S", "18h", 0.1613, 0.8387, 0.5673]]}}, "values": {"formation_energy_eV_per_atom": -1.729, "energy_above_hull_meV_per_atom": 17, "cohesive_energy_eV_per_atom": 4.92, "band_gap_eV": 1.99, "density_g_per_cm3": 5.84, "volume_Å3_per_atom": 28.07, "magnetic_order": "none", "formation_energy_with_spin_orbit_eV_per_atom": -1.69, "band_gap_with_spin_orbit_eV": 1.96, "dimensions_of_bonding": 3, "is_polar": false, "nearest_neighbours_Å": {"Y–S": 2.78, "La–S": 2.87, "Tl–S": 3.23}, "neighbours": {"Tl1": "6 S at 3.32 Å [TlS₆ octahedron, angles 82 to 98°]", "Tl2": "6 S at 3.23 Å [TlS₆ octahedron, angles 78 to 102°]", "La": "6 S (2 at 2.87 and 4 at 2.89 Å) [LaS₆ octahedron, angles 83 to 97°]", "Y": "6 S at 2.78 Å [YS₆ octahedron, angles 87 to 93°]", "S1": "3 La at 2.87 Å and 3 Tl at 3.23 Å", "S2": "1 Y at 2.78 Å, 2 La at 2.89 Å and 3 Tl (2 at 3.23 and 1 at 3.32 Å)"}, "lowest_mixture_of_other_formulas": [{"formula": "TlLa5S8", "space_group": "I-4", "share_of_atoms": 0.525, "formation_energy_eV_per_atom": -2.313, "structure_is_from": "the Materials Project"}, {"formula": "Tl3YS3", "space_group": "P2_1/m", "share_of_atoms": 0.438, "formation_energy_eV_per_atom": -1.178, "structure_is_from": "Alexandria"}, {"formula": "Tl2S", "space_group": "P3", "share_of_atoms": 0.037, "formation_energy_eV_per_atom": -0.418, "structure_is_from": "the Materials Project"}], "energy_above_that_mixture_meV_per_atom": 17}, "notes_on_the_results": {"notes": ["Through its 6 S, Tl1 shares edges with 6 Tl and 6 La, and corners with 6 Y. Through its 6 S, Tl2 shares edges with 6 Tl, 4 La and 2 Y, and corners with 6 La. Through its 6 S, La shares edges with 6 Tl, 4 La and 2 Y, and corners with 6 Tl. Through its 6 S, Y shares edges with 6 Tl and 6 La, and corners with 6 Tl.", "The formation energy is relative to hcp Tl, double hcp La, hcp Y (ferromagnetic in r²SCAN+rVV10, unlike the real metal; the moments lower that metal by about 40 meV per Y atom) and orthorhombic S₈.", "No moments survive from a start with parallel spins.", "Whether the band gap is direct is left open, since the calculated cell is nearly 4 copies of a smaller one, whose bands it folds together."], "on_the_method": {"known_error": "On compounds with a large volume per atom in our tests, it missed measured formation enthalpies by 0.06 eV per atom and volumes by 1.7% on average. Its competing phases and elements may have used any of our builds. Put on one zero, their energies agreed within 0.13 meV per atom in nine of ten, but about one magnetic run in fifty ended in another state."}}, "run_times": {"relaxation_and_ground_state": ["The learned potential PET-MAD, first guess at the structure, which DFT may not use (16 atoms): 11 s on 4 vCPUs (Intel Xeon).", "Our DFT code, r²SCAN+rVV10 single point, 2 runs (16 atoms): 20 s (25 k-points, spin-polarised) and 21 s (16 k-points) on 4 vCPUs (Intel Xeon).", "Our DFT code, r²SCAN+rVV10 relaxation, 2 runs (16 atoms): 6 s (25 k-points, 5 steps) and 9 s (108 k-points, 2 steps) on 16 vCPUs.", "Our DFT code, r²SCAN+rVV10 single point with band energies (16 atoms, 25 k-points, bands at 36 k-points): 7 s on 16 vCPUs (AMD EPYC).", "Our DFT code, r²SCAN+rVV10 single point with band energies (16 atoms, 25 k-points, bands at 14 k-points): 19 s on 4 vCPUs (Intel Xeon).", "Our DFT code, r²SCAN+rVV10+SOC single point with band energies (16 atoms, 16 k-points, bands at 9 k-points): 14 s on 16 vCPUs (Intel Xeon).", "Together these used 14 vCPU-minutes."]}}